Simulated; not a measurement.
{"formula": "SnO2", "space_group": "P4_2/mnm", "property": "the band gap in LAK, TASK, mTASK or HLE17, semilocal stand-ins for a hybrid", "method": {"name": "a meta-GGA made for gaps, starting from the crystal as relaxed in r²SCAN", "program": "VASP 6.6.1", "settings": {"functional": "HLE17"}, "run_in": "HLE17", "in_general": "Each meta-GGA is self-consistent on the ground state's structure and magnetic order, without spin–orbit coupling. In our tests against measured gaps, mean errors for s–p semiconductors and wide-gap insulators were: TASK +0.1 and −0.5 eV, mTASK +0.4 and +0.5, LAK −0.2 and −2.4, HLE17 −0.3 and −1.7, and r²SCAN −0.6 and −2.5. All were low for oxides with empty d shells, and TASK averaged −0.7 in oxides and fluorides. VASP gives the levels, and our own scripts find the band edges. Any check in GPAW calls Libxc through a wrapper of our own for LAK and HLE17, and makes some of its PAW files afresh.", "caveats": ["HLE17's authors scaled its exchange and correlation empirically, partly to match semiconductors' measured band gaps, and this crystal may have been among those used."]}, "structure": {"cell": {"a": 4.76, "c": 3.201}, "sites": [["Sn", "2a", 0, 0, 0], ["O", "4f", 0.3059, 0.3059, 0]], "relaxed_in": "r²SCAN", "starting_structure": "a measured one from the Crystallography Open Database"}, "values": {"band_gap_in_HLE17_in_eV": 1.46, "excess_of_the_least_direct_gap_over_the_band_gap_in_HLE17_in_eV": 0}, "notes_on_the_results": {"notes": ["Band gap in HLE17, by VASP, on the structure that r²SCAN gave: 1.46 eV, direct, at Γ.", "Band gap in r²SCAN itself, by our DFT code in the ground state: 1.77 eV, direct, at Γ."]}, "run_times": {"this_calculation": ["VASP, HLE17 ground state and band-edge search (6 atoms, 175 k-points): 75 s on 16 vCPUs (AMD EPYC)."]}}